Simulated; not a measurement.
{"material": "amorphous SiO₂/largely crystalline HfO₂ with an oxide layer of 75% Al and 25% Pb", "family": "dipole layers between amorphous silica and largely crystalline hafnia", "design": {"dopant": "Pb", "codopant": "Al", "share": 75}, "added_cations_1e14_per_cm2": {"Al": 5.44, "Pb": 1.81}, "method": "Learned potentials made this structure. NEP89 quenched the two films, and PET-MAD relaxed them, and then, with every mass set to 25 u, melted the middle of the stack at 5000 K, held it at 3200 K for 4.5 ps, cooled it to 1400 K in 9 ps and then to 100 K, and relaxed it. r²SCAN at 500 eV (PAW, Γ point, dipole correction) then relaxed it for up to 12 steps, towards 0.12 eV/Å. Atoms tagged 0 stayed where the potentials put them, and those tagged 2 moved as one body. The undoped stacks' and crystalline oxides' values were calculated beforehand in the DFT code, with the same PAW files. A threshold shift is the vacuum step of a blank, which is the same stack with a layer of HfO₂, less this stack's.", "check_against_measurements": "This method missed its check: for six elements, differences between mean shifts were 0.32 V off, where 0.25 was allowed and predicting no change gives 0.44. That supports a large change's direction, and not its size. The other quantities are unchecked. Measured with Al alone, in other stacks: +40 mV for each 10¹⁴/cm² (Suarez-Segovia et al., IEEE Electron Device Letters), and +0.12 V for 0.56 nm of its oxide (Zheng et al., IEEE Transactions on Electron Devices, 2022). No measured shift was compared for Pb.", "limits": "There is no silicon channel, gate metal or fixed charge, and the layer was put at the interface by hand. The potentials have no explicit long-range electrostatics. PET-MAD's energies favour large dipoles more than r²SCAN's do, so it probably exaggerates differences between layers. The slab's free faces can set its gap. The melt's height is fixed by an assumed volume for each oxide, which the added thickness mostly repeats.", "note": "This is one small glass. Its step scatters from glass to glass by 0.6 to 1.2 V, depending on the layer, so only the mean of many is a prediction. A state's shares are as the DFT code divides it among the atoms, and another division would give other shares.", "zero_of_the_shifts": "The blank only adds HfO₂ to HfO₂, which should shift nothing, yet its vacuum step lies 0.26 ± 0.05 V from that of the stack with no layer, for an unknown cause. So the zero of these shifts is unsure by about that much, and those from the blank were mostly more negative than the measured ones. This layer's mean shift is negative from the blank and positive from the stack with no layer, so the calculation doesn't show which way it moves a threshold.", "threshold_shift_of_all_cells_V": {"mean": -0.208, "standard_error": 0.081, "cells": 128, "mean_from_the_stack_with_no_layer": 0.057}, "r2SCAN": {"vacuum_step_hafnia_less_silica_eV": -1.55, "slab_gap_eV": 3.955, "highest_filled_state_shares": {"Si": 0.03, "O": 0.84, "Hf": 0.01, "Al": 0.0, "Pb": 0.12}, "lowest_empty_state_shares": {"Si": 0.0, "O": 0.45, "Hf": 0.55, "Al": 0.0, "Pb": 0.0}, "threshold_shift_V": 0.01, "largest_force_left_eV_per_angstrom": 1.007, "dopants": {"Al": {"effective_coordination_number": 4.06, "oxygen_bond_angstrom": 1.773, "share_of_its_oxygens_on_Si": 0.4, "share_of_its_oxygens_on_Hf": 0.6}, "Pb": {"effective_coordination_number": 3.61, "oxygen_bond_angstrom": 2.392, "share_of_its_oxygens_on_Si": 0.5, "share_of_its_oxygens_on_Hf": 0.5}}, "Si_O_Si_bridges": 41, "oxygens_on_one_Si": 14, "O_O_bonds": 0}, "structure_from_the_learned_potentials": {"cell_angstrom": [10.5, 10.5, 29.0], "elements": "Si O Si O O O O Si Si Si O Si Si O O O O O Si O O O Si Si O O Si O O Si Si O Si O O O O O Si O O Si O O O O O Si Si O O O O Si Si O O O O O O Si Si O O O O Si O Si O O O Hf Hf O Hf Hf O Hf Hf O O O O O O O O O Hf Hf Hf O O O O O O O Hf Hf Hf Hf O O O O Hf O O O Hf O O Hf O O O O O Hf O O O O O Hf O O O O Hf O Hf Hf Hf Hf O O O O O Hf Al O O O Al Al Pb Al O O O O O Al Al O O O Pb", "tags": "1111100100001101100111010101011000010011100001010010110000011100101110112221112112112111112221111212111212121111121222121121221211121111121112211111111111111111111", "positions_angstrom": [[6.283, 6.984, 9.587], [5.801, 10.284, 14.466], [1.759, 4.55, 10.666], [7.297, 5.855, 15.405], [7.126, 0.537, 9.654], [4.228, 0.771, 6.032], [3.615, 0.023, 8.386], [9.924, 6.297, 10.092], [8.544, 1.323, 6.148], [1.654, 8.799, 6.652], [7.317, 7.693, 6.129], [6.32, 3.353, 6.184], [8.173, 4.02, 11.287], [7.072, 3.229, 10.34], [10.498, 6.438, 8.573], [6.244, 6.234, 10.994], [8.798, 5.163, 10.319], [3.289, 8.769, 6.483], [4.272, 9.977, 7.001], [6.584, 8.542, 9.744], [10.306, 9.207, 12.444], [1.321, 6.542, 15.499], [1.027, 1.058, 5.863], [5.848, 3.023, 9.249], [3.034, 5.487, 8.049], [4.687, 2.095, 9.888], [7.544, 6.204, 6.772], [9.347, 7.709, 10.599], [8.376, 9.32, 8.012], [3.871, 0.986, 10.767], [9.852, 0.142, 15.961], [3.107, 3.1, 7.158], [0.102, 6.146, 6.993], [7.594, 2.522, 5.599], [7.888, 10.376, 5.732], [8.471, 0.338, 15.098], [9.104, 5.886, 6.465], [1.35, 9.315, 8.194], [7.566, 7.155, 16.388], [9.62, 10.32, 10.07], [0.7, 5.762, 10.972], [2.081, 4.222, 7.693], [1.308, 1.248, 7.469], [0.946, 4.78, 6.686], [2.177, 1.953, 5.085], [1.883, 3.578, 11.906], [8.712, 1.345, 7.792], [6.509, 9.87, 10.625], [7.343, 9.203, 6.732], [6.665, 4.953, 6.191], [3.576, 1.517, 12.248], [1.139, 9.95, 5.605], [4.982, 10.264, 11.003], [4.056, 5.632, 9.225], [8.544, 0.18, 8.916], [5.803, 9.532, 7.124], [6.145, 2.661, 7.662], [0.892, 7.412, 6.344], [7.179, 6.339, 8.35], [9.369, 3.137, 11.897], [1.503, 3.844, 9.203], [9.255, 9.202, 11.258], [2.012, 0.276, 8.58], [4.918, 3.121, 5.347], [3.198, 5.41, 10.61], [10.025, 1.533, 5.503], [2.295, 0.742, 10.142], [7.078, 9.995, 15.419], [5.164, 4.483, 9.161], [3.613, 2.255, 5.858], [4.733, 7.054, 9.041], [7.71, 9.591, 11.735], [2.035, 9.62, 22.066], [9.041, 7.949, 23.196], [0.302, 5.512, 21.588], [3.274, 5.962, 19.639], [9.045, 2.618, 20.994], [1.921, 2.738, 16.054], [9.051, 4.523, 22.094], [5.141, 5.453, 15.978], [5.856, 7.97, 19.293], [7.292, 6.704, 23.324], [1.097, 3.416, 14.383], [7.219, 1.107, 20.806], [5.539, 1.557, 22.771], [4.093, 0.942, 16.791], [0.054, 8.829, 19.866], [7.559, 2.237, 17.158], [6.602, 10.405, 16.896], [5.562, 1.885, 18.877], [3.782, 0.222, 22.603], [7.283, 0.221, 22.615], [5.539, 7.958, 23.19], [1.407, 7.535, 17.76], [3.876, 3.659, 20.457], [2.57, 2.343, 18.769], [7.744, 8.999, 19.23], [3.794, 9.144, 23.906], [9.51, 10.029, 17.417], [9.042, 1.553, 22.786], [0.13, 0.098, 19.016], [3.881, 0.373, 18.764], [3.819, 10.266, 14.838], [3.802, 5.516, 21.586], [3.875, 8.503, 19.19], [2.041, 1.557, 22.768], [1.569, 4.328, 17.426], [2.03, 7.05, 21.39], [5.552, 2.489, 16.844], [3.766, 1.066, 20.758], [9.117, 1.505, 19.218], [5.633, 9.989, 19.267], [2.073, 2.611, 20.933], [5.552, 4.53, 22.083], [8.858, 3.171, 14.642], [0.281, 0.219, 22.614], [5.532, 7.049, 21.384], [3.791, 6.702, 23.327], [2.534, 9.427, 13.475], [0.287, 9.139, 23.915], [3.724, 3.596, 16.233], [7.31, 0.563, 18.675], [7.281, 9.142, 23.915], [3.482, 8.747, 15.977], [2.051, 4.527, 22.085], [0.292, 6.698, 23.333], [7.334, 3.621, 20.542], [7.307, 5.514, 21.586], [0.311, 3.572, 20.578], [10.428, 1.693, 16.395], [0.622, 1.319, 13.04], [5.541, 9.622, 22.054], [0.262, 5.802, 17.203], [0.125, 6.102, 19.464], [3.414, 4.377, 18.386], [9.024, 7.468, 19.391], [5.622, 2.613, 20.975], [2.038, 7.952, 23.195], [7.296, 6.404, 19.709], [0.48, 9.905, 15.147], [0.525, 1.056, 20.792], [9.044, 7.046, 21.388], [9.035, 9.616, 22.069], [2.032, 7.956, 19.549], [9.014, 2.855, 16.428], [6.08, 3.664, 15.176], [5.389, 4.281, 17.829], [9.448, 4.431, 16.899], [7.542, 4.323, 14.425], [2.581, 7.384, 16.473], [2.243, 6.941, 13.441], [10.138, 2.782, 13.414], [8.927, 7.045, 17.302], [2.003, 10.089, 18.724], [7.588, 8.444, 15.425], [3.626, 6.111, 17.073], [2.739, 1.505, 14.659], [2.192, 2.244, 13.045], [0.88, 10.102, 13.444], [7.425, 4.552, 12.69], [6.187, 7.148, 17.297], [4.341, 6.06, 14.267], [5.088, 4.835, 12.269]]}, "structure_after_r2SCAN": {"cell_angstrom": [10.5, 10.5, 29.0], "elements": "Si O Si O O O O Si Si Si O Si Si O O O O O Si O O O Si Si O O Si O O Si Si O Si O O O O O Si O O Si O O O O O Si Si O O O O Si Si O O O O O O Si Si O O O O Si O Si O O O Hf Hf O Hf Hf O Hf Hf O O O O O O O O O Hf Hf Hf O O O O O O O Hf Hf Hf Hf O O O O Hf O O O Hf O O Hf O O O O O Hf O O O O O Hf O O O O Hf O Hf Hf Hf Hf O O O O O Hf Al O O O Al Al Pb Al O O O O O Al Al O O O Pb", "tags": "1111100100001101100111010101011000010011100001010010110000011100101110112221112112112111112221111212111212121111121222121121221211121111121112211111111111111111111", "positions_angstrom": [[6.272, 7.01, 9.553], [5.877, 10.578, 13.977], [1.753, 4.568, 10.619], [7.506, 6.094, 15.002], [7.132, 0.533, 9.661], [4.228, 0.771, 6.032], [3.615, 0.023, 8.386], [9.889, 6.259, 10.056], [8.544, 1.323, 6.148], [1.654, 8.799, 6.652], [7.317, 7.693, 6.129], [6.32, 3.353, 6.184], [8.203, 3.974, 11.134], [7.086, 3.176, 10.245], [10.498, 6.438, 8.573], [6.181, 6.269, 10.953], [8.789, 5.105, 10.14], [3.289, 8.769, 6.483], [4.272, 9.977, 7.001], [6.568, 8.564, 9.711], [10.295, 9.15, 12.389], [1.383, 6.781, 15.025], [1.027, 1.058, 5.863], [5.816, 3.01, 9.234], [3.034, 5.487, 8.049], [4.673, 2.091, 9.937], [7.544, 6.204, 6.772], [9.298, 7.651, 10.588], [8.376, 9.32, 8.012], [3.858, 0.965, 10.801], [9.781, 0.292, 15.672], [3.107, 3.1, 7.158], [0.102, 6.146, 6.993], [7.594, 2.522, 5.599], [7.888, 10.376, 5.732], [8.539, 0.56, 14.67], [9.104, 5.886, 6.465], [1.35, 9.315, 8.194], [7.7, 7.474, 15.875], [9.616, 10.285, 10.062], [0.634, 5.713, 10.984], [2.081, 4.222, 7.693], [1.308, 1.248, 7.469], [0.946, 4.78, 6.686], [2.177, 1.953, 5.085], [1.992, 3.545, 11.786], [8.712, 1.345, 7.792], [6.503, 9.867, 10.621], [7.343, 9.203, 6.732], [6.665, 4.953, 6.191], [3.555, 1.415, 12.331], [1.139, 9.95, 5.605], [4.971, 10.245, 11.008], [4.052, 5.663, 9.214], [8.544, 0.18, 8.916], [5.803, 9.532, 7.124], [6.145, 2.661, 7.662], [0.892, 7.412, 6.344], [7.179, 6.339, 8.35], [9.404, 3.115, 11.751], [1.482, 3.846, 9.178], [9.225, 9.153, 11.222], [2.012, 0.276, 8.58], [4.918, 3.121, 5.347], [3.145, 5.5, 10.573], [10.025, 1.533, 5.503], [2.298, 0.733, 10.149], [7.133, 10.195, 14.905], [5.115, 4.467, 9.2], [3.613, 2.255, 5.858], [4.734, 7.072, 8.968], [7.699, 9.559, 11.723], [2.002, 9.965, 21.506], [9.008, 8.294, 22.637], [0.269, 5.857, 21.028], [3.548, 6.484, 19.13], [8.973, 2.988, 20.438], [1.976, 2.864, 16.024], [9.017, 4.868, 21.534], [5.352, 5.87, 15.537], [5.826, 8.303, 18.837], [7.258, 7.049, 22.765], [1.082, 3.482, 14.237], [7.226, 1.461, 20.233], [5.506, 1.902, 22.211], [4.257, 1.181, 16.354], [0.072, 9.343, 19.267], [7.495, 2.384, 16.671], [6.715, 10.426, 16.432], [5.416, 2.275, 18.415], [3.749, 0.566, 22.044], [7.25, 0.566, 22.055], [5.505, 8.302, 22.63], [1.515, 7.74, 17.282], [3.752, 3.978, 19.786], [2.014, 2.213, 18.186], [7.674, 9.31, 18.977], [3.76, 9.488, 23.347], [9.329, 10.328, 17.171], [9.008, 1.898, 22.227], [0.322, 0.758, 18.369], [3.859, 0.566, 18.272], [3.889, 10.514, 14.392], [3.769, 5.86, 21.027], [3.848, 9.024, 19.011], [2.007, 1.902, 22.209], [1.663, 4.687, 17.138], [1.997, 7.395, 20.83], [5.532, 2.816, 16.442], [3.683, 1.403, 20.194], [9.139, 2.034, 18.601], [5.673, 10.334, 18.68], [1.996, 2.937, 20.39], [5.519, 4.874, 21.524], [8.924, 3.358, 14.534], [0.248, 0.564, 22.054], [5.499, 7.394, 20.824], [3.758, 7.047, 22.768], [2.49, 9.529, 13.213], [0.254, 9.484, 23.355], [3.705, 3.782, 15.971], [7.399, 0.754, 18.137], [7.248, 9.487, 23.355], [3.596, 9.067, 15.618], [2.018, 4.872, 21.525], [0.259, 7.043, 22.774], [7.275, 3.971, 19.996], [7.273, 5.858, 21.026], [0.268, 3.92, 20.041], [10.441, 1.787, 16.232], [0.575, 1.355, 12.926], [5.507, 9.967, 21.495], [0.298, 6.081, 16.782], [0.152, 6.501, 18.982], [3.55, 4.953, 17.847], [9.077, 7.936, 18.888], [5.574, 2.95, 20.391], [2.004, 8.297, 22.635], [7.302, 6.766, 19.173], [0.432, 9.943, 15.027], [0.482, 1.395, 20.245], [9.011, 7.391, 20.829], [9.002, 9.961, 21.509], [1.95, 8.416, 19.04], [9.064, 3.063, 16.341], [6.082, 4.006, 14.793], [5.497, 4.707, 17.33], [9.502, 4.641, 16.798], [7.658, 4.499, 14.184], [2.621, 7.7, 15.947], [2.274, 7.148, 12.924], [10.136, 2.847, 13.302], [9.035, 7.418, 16.814], [2.005, 10.228, 17.95], [7.688, 8.653, 14.777], [3.751, 6.493, 16.559], [2.563, 1.524, 14.62], [2.137, 2.312, 13.034], [0.834, 10.15, 13.316], [7.478, 4.593, 12.475], [6.297, 7.497, 16.742], [4.448, 6.328, 13.845], [5.093, 4.809, 12.185]]}, "run_times": ["melt and quench of 2 cells with the learned potential PET-MAD, 64 runs (163 atoms): 2,264 to 5,360 s each on 4 vCPUs (AMD EPYC, Intel Xeon).", "r²SCAN relaxation, 128 runs (163 atoms): 98 to 851 s each on 16 vCPUs (AMD EPYC, Intel Xeon).", "HSE06 single point, 4 runs (163 atoms): 408 to 839 s each on 16 vCPUs (AMD EPYC, Intel Xeon)."]}